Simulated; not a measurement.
{"formula": "Cu2SnF8", "space_group": "C2/m", "property": "orbital make-up of the electronic states", "method": {"name": "r²SCAN+U (U = 3 eV on Cu), with Löwdin's projections of the states", "program": "our DFT code", "known_error": "In our tests on eleven compounds of Cr to Ni, VASP's U, which acts on other orbitals than our DFT code's, gave the d states 1 to 9 points more of the valence edge, in one made the lowest empty state another band's, and moved the d states' centre up by up to 0.4 eV and the anion's p down by up to 0.6 in the five where those were compared, while another choice of orbitals often changes a share by 10 to 60% of itself."}, "notes": ["Our DFT code projects the states on free atoms' orbitals, made orthogonal by Löwdin's method, and our own script averages over energy, so counts and shares are approximate.", "A shell's centre is the mean energy of the middle 80% of its filled states, over all its element's atoms, and its marks are the means around their 10% and 90% points. Its count includes its share of the bonds, so a formally empty shell has one too.", "What a shell has below the lowest energy that is counted, as in the 2s bands of N, O and F, is left out, so its count can be short.", "Energies are from the valence-band top, and states are counted down to −12 eV, or −17 for Sn 5s. A shell may have gaps between its marks, so its centre is a mean and needn't be a level. Weight in a distant band can pull a mark far out, and the centre too.", "The U lowers the filled states of the shell that it acts on and raises the empty ones, so these figures depend on its size.", "The shares of the highest filled and the lowest empty state are means over any states that are degenerate with them. Those within 0.3 eV can differ, since a flatter band nearby can outweigh that state.", "The rest of the states lies in shells that aren't named, such as most elements' outer s, or in no orbital, as between the atoms. Most metals' empty p shells aren't projected on, so their neighbours' counts and shares take in part of that weight.", "These states are calculated without spin–orbit coupling, which would split Sn 5p.", "The remaining notes are on the crystal's structure and ground state.", "In our tests on five chlorides and bromides, the gap in r²SCAN with a U was up to 1.5 eV too narrow. We have tested no fluoride, whose gap may be several eV too narrow.", "r²SCAN+U can choose the wrong magnetic order, or give one to a crystal that really has none."], "caution": "The crystal's structure or ground state is in some doubt; see the notes after the results.", "values": {"filled_shells": {"Cu 3d": {"electrons_per_atom": 9.1, "centre_eV": -3.01, "lower_mark_eV": -5.3, "upper_mark_eV": -1.1}, "Sn 5s": {"electrons_per_atom": 0.5, "centre_eV": -7.6, "lower_mark_eV": -7.8, "upper_mark_eV": -5.3}, "Sn 5p": {"electrons_per_atom": 0.6, "centre_eV": -4.99, "lower_mark_eV": -6.2, "upper_mark_eV": -2.8}, "F 2p": {"electrons_per_atom": 5.7, "centre_eV": -3.26, "lower_mark_eV": -5.6, "upper_mark_eV": -1.5}}, "shares_within_0.3_eV_of_the_valence_band_top_percent": {"Cu 3d": 55, "F 2p": 43, "the rest": 2}, "shares_within_0.3_eV_of_the_conduction_band_bottom_percent": {"Cu 3d": 78, "F 2p": 15, "Sn 5s": 2, "the rest": 5}, "shares_of_the_highest_filled_state_percent": {"Cu 3d": 54, "F 2p": 45, "the rest": 1}, "shares_of_the_lowest_empty_state_percent": {"Cu 3d": 72, "F 2p": 13, "Sn 5s": 5, "the rest": 10}}, "structure": {"cell": {"a": 8.889, "b": 6.815, "c": 4.511, "beta": 92.41}, "sites": [["Cu", "4i", 0.3837, 0, 0.7396], ["Sn", "2a", 0, 0, 0], ["F", "4i", 0.17, 0, 0.7282], ["F", "4i", 0.4075, 0, 0.2514], ["F", "8j", 0.1093, 0.2045, 0.2298]], "relaxed_in": "r²SCAN+U (U = 3 eV on Cu)", "starting_structure": "a calculated one from the Alexandria database"}, "ground_state": {"method": "r²SCAN+U", "program": "our DFT code", "energy_above_hull_meV_per_atom": 47, "magnetic_order": "antiferromagnetic"}, "notes_on_the_results": {"notes": ["The remaining notes are on the crystal's structure and ground state.", "The electrons with a U may settle in several states, and this is the lowest that a search found in this cell."]}, "run_times": {"this_property": ["Our DFT code, r²SCAN+U single point with density of states (22 atoms, 72 k-points, 672-point k-mesh for the density of states, spin-polarised): 36 s on 16 vCPUs (AMD EPYC)."]}}